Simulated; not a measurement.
{"material": "amorphous Al₇₄Si₁₈B₈ oxynitride with 34% N", "nominal_atomic_percent": {"Al": 31.37, "B": 3.39, "N": 19.59, "O": 38.02, "Si": 7.63}, "how_its_cells_were_made": "The learned potential PET-MAD-S 1.6 cooled 6 melts of about 100 atoms (starting temperature 3800 to 4300 K) at 100 to 120 K/ps, with its pressure corrected to DFT's, to 45% of their starting temperature, and then to 300 K in a few ps. VASP, in r²SCAN+rVV10 without spin, then relaxed each glass's atoms and volume at 0 K. Springs kept the hot anions from pairing. So fast a quench leaves more disorder than a real glass has, and the composition may really crystallise or unmix.", "caution": "Some of these results are doubtful; see the notes after them.", "cells": 6, "density": {"method": "The volume that VASP's r²SCAN+rVV10 gave after the learned potential's quench.", "known_error": "It was 4% from the measured density (root mean square) in 45 oxide glasses and dense films.", "g_per_cm3": 2.96}, "thermal_conductivity": {"method": "Calculated by the harmonic theory of Allen and Feldman, in r²SCAN+rVV10 without spin, by our plane-wave PAW DFT code. That relaxed each cell's atoms again at its volume, to 0.003 eV/Å, and found its force constants by perturbation theory, at 500 eV and Γ. They were interpolated to 4×4×4 wavevectors, with the long-ranged forces of the Born charges. A mode's diffusivity sums its couplings to the others by the heat flux, and we gave that sum's delta function a Gaussian's standard deviation of 1.6 to 1.7 meV, which is four spacings of the lower half of the modes. The modes have Bose–Einstein statistics, and the structure is frozen at every temperature. Anharmonicity, the long free paths of sound waves, any electrons' heat and a film's interfaces are left out.", "known_error": "It usually reads low, and it failed its check on films. For about 55 bulk oxide glasses at room temperature, it gave a median 0.8 of the measured value, and 0.65 to 1.1 for eight in ten. About a quarter of those were measured as diffusivities, which we multiplied by our own heat capacities. For 19 oxide and nitride films the median was 0.8 too, but that range was 0.5 to 1.6, and it predicted the changes between one laboratory's films no better than assuming none. In–Zn and In–Ga–Zn oxides read 0.45 to 0.75, and no oxide of Hf or Zr could be checked. Other temperatures are nearly unchecked, and the cold values can be much lower still, as Si₃N₄'s was at 100 K.", "numerical_tests": "In tests on three to fourteen oxide cells each, other k-points, a higher cutoff or HSE06 moved the value at 300 K by under 2%. Twice the atoms moved Al₂O₃'s by 2%, and SiO₂'s by −1 ± 8%. VASP's force constants, with our own sum, agreed within 3% in two cells.", "cautions": ["Some of these results are doubtful; see the notes after them."], "at_300_k_w_per_m_k": 1.34, "its_standard_error_over_the_cells": 0.04, "by_cell_at_300_k_w_per_m_k": {"1": 1.28, "2": 1.27, "3": 1.5, "4": 1.29, "5": 1.38, "6": 1.3}, "thermal_diffusivity_at_300_k_mm2_per_s": 0.587, "by_temperature_w_per_m_k": {"100 K": 0.516, "150 K": 0.815, "200 K": 1.04, "250 K": 1.21, "300 K": 1.34, "400 K": 1.5, "500 K": 1.59, "600 K": 1.65}, "notes_on_the_results": {"cautions": ["In cell 4, some interpolated modes away from Γ are imaginary, and are left out.", "In cells 3, 4 and 5, halving or doubling the Gaussian changes the value at 100 K by 12 to 23%."]}}, "minimum_thermal_conductivity": {"method": "Cahill and Pohl's formula, for comparison, with the speeds of sound from Voigt's averages of VASP's r²SCAN+rVV10 elastic constants. For those a learned potential proposed how the ions follow a strain.", "known_error": "For about 75 oxides and nitrides, the value at 300 K was a median 1.0 times the measured one, and 0.7 to 1.6 for eight in ten. Such cells' Young's moduli average about a fifth under the measured ones, so the speeds are probably a tenth low.", "longitudinal_and_transverse_speeds_km_per_s": [8.34, 4.67], "at_300_k_w_per_m_k": 1.5, "at_high_temperature_w_per_m_k": 2.0}, "thermodynamics": {"method": "Our harmonic sums over the same r²SCAN+rVV10 modes of our DFT code, at constant volume.", "known_error": "They weren't checked against measurements. They leave out anharmonicity, expansion, the glass transition and the configurational entropy.", "heat_capacity_j_per_g_k": {"100 K": 0.211, "150 K": 0.38, "200 K": 0.534, "250 K": 0.663, "300 K": 0.769, "400 K": 0.92, "500 K": 1.02, "600 K": 1.08}, "vibrational_entropy_at_300_k_j_per_k_and_mole_of_atoms": 12.2, "zero_point_energy_mev_per_atom": 98.7}, "vibrations": {"method": "Our sums over the same harmonic r²SCAN+rVV10 modes and Allen–Feldman diffusivities of our DFT code, with the cells pooled. A participation ratio is 1 where all atoms share a mode's energy equally.", "known_error": "They weren't checked against measurements. In four cells of various glasses, VASP's wavenumbers agreed within about 5 cm⁻¹ (root mean square). So small a cell describes the lowest band poorly, and overstates a localised mode's participation ratio.", "columns": ["per cent of the modes", "their mean diffusivity in mm²/s", "per cent of the conductivity at 300 K", "their mean participation ratio at Γ", "per cent of the infrared intensity at Γ, by the Born charges of every cell"], "by_wavenumber_per_cm": {"0 to 100": [1.9, 1.609, 8.6, 0.31, 0.3], "100 to 200": [9.5, 0.829, 21.0, 0.47, 1.2], "200 to 300": [13.6, 0.694, 23.4, 0.48, 3.0], "300 to 400": [13.9, 0.618, 19.1, 0.48, 6.2], "400 to 500": [11.4, 0.53, 11.6, 0.47, 8.1], "500 to 600": [11.1, 0.41, 7.4, 0.41, 12.2], "600 to 700": [11.0, 0.302, 4.4, 0.36, 16.2], "700 to 800": [9.0, 0.242, 2.3, 0.29, 18.3], "800 to 900": [7.4, 0.237, 1.5, 0.21, 12.3], "900 to 1000": [5.1, 0.184, 0.6, 0.14, 7.8], "1000 to 1100": [3.3, 0.166, 0.3, 0.07, 5.9], "1100 to 1200": [1.4, 0.079, 0.0, 0.04, 2.9], "1200 to 1300": [0.6, 0.064, 0.0, 0.03, 1.7], "1300 to 1400": [0.5, 0.053, 0.0, 0.02, 2.1], "1400 to 1500": [0.3, 0.078, 0.0, 0.02, 1.4], "1800 to 1900": [0.1, 0.022, 0.0, 0.02, 0.4], "1900 to 2000": [0.1, 0.034, 0.0, 0.02, 0.3]}}, "dielectric_response": {"method": "Perturbation theory in r²SCAN+rVV10 by our DFT code, on a shifted 2×2×2 mesh, with the ions' part from the harmonic modes at Γ. One soft mode can dominate that part in a cell, so these are medians over every cell.", "known_error": "These weren't themselves checked against measurements. In 356 oxide cells both constants were a median 2% above those of a method in VASP, whose static constant erred by about 25% against measured oxides. That one was 1.6 to 1.8 times too high for five of nine films with much La or Zr, and only 0.4 to 0.6 of the four highest measured constants, those of Nb₂O₅, SrTa₂O₆, LaLuO₃ and a bismuth borate.", "electronic_dielectric_constant": 3.15, "static_dielectric_constant": 8.3, "mean_born_charges_e": {"Al": 2.72, "B": 1.96, "N": -2.19, "O": -1.91, "Si": 3.07}}, "notes_on_the_results": {"caution": ["In these cells, as last relaxed in r²SCAN+rVV10 by our DFT code, boron has only two neighbours within 2 Å at 2 of 20 sites. The learned potential's fast quench often leaves such atoms, which a real glass needn't have. In r²SCAN+rVV10, cells with them typically have a harmonic mode at 1,800 to 2,100 cm⁻¹, which cells without them lack."]}, "run_times": ["r²SCAN+rVV10 relaxation, perturbation theory with a field and Allen–Feldman sums in our DFT code, 6 runs (97 to 104 atoms): 308 to 415 s each on 16 vCPUs (AMD EPYC)."]}